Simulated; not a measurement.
{"formula": "SrF2", "space_group": "Fm-3m", "property": "sound speeds, the Debye temperature, and rough estimates of the thermal conductivity", "method": {"name": "Christoffel's equation for sound, starting from the crystal as relaxed in rVV10", "program": "VASP 6.6.1", "run_in": "rVV10", "by_quantity": ["Debye temperature, longitudinal speed of sound, transverse speed of sound: rVV10, from the elastic constants"], "in_general": "The elastic constants, from strained cells in the ground state's own method, give the speeds and the Debye temperature. Cahill's model gives the conductivity of a glass, and Slack's formula a rough one for the crystal, with no scattering calculated and the anharmonicity guessed from Poisson's ratio. In our test on 51 measured crystals, with r²SCAN's elastic constants, Slack's was typically off by a factor of 2.6, either way. The ground state's own program gives the stresses. Our own scripts fit the elastic constants to them, and apply the published formulas."}, "structure": {"cell": {"a": 5.825}, "sites": [["Sr", "4a", 0, 0, 0], ["F", "8c", 0.25, 0.25, 0.25]], "relaxed_in": "rVV10", "starting_structure": "a measured one from the Crystallography Open Database"}, "values": {"longitudinal_sound_speed_of_a_polycrystal_in_km/s": 5.27, "shear_sound_speed_of_a_polycrystal_in_km/s": 2.81, "Debye_mean_of_the_sound_speeds_in_km/s": 3.14, "highest_sound_speed_in_any_direction_in_km/s": 5.39, "lowest_sound_speed_in_any_direction_in_km/s": 2.7, "acoustic_impedance_of_a_polycrystal_in_MRayl": 22.2, "Debye_temperature_from_the_elastic_constants_in_K": 367, "least_lattice_thermal_conductivity_at_300_K_by_Cahill's_model_in_W/(m_K)": 0.84, "lattice_thermal_conductivity_at_300_K_by_Slack's_formula_in_W/(m_K)": 8.3}, "notes_on_the_results": {"notes": ["Sound, from the elastic constants by VASP's rVV10: in a polycrystal 5.27 km/s lengthwise and 2.81 in shear, from a bulk modulus of 72.7 GPa, a shear modulus of 33.4 GPa and a density of 4.22 g/cm³. Its acoustic impedance is 22.2 MRayl.", "The three waves' speeds in km/s are 5.39, 2.70 and 2.70 along a. Over all directions they range from 2.70 to 5.39.", "Debye temperature: 367 K, from a mean speed of 3.14 km/s, which is over the single crystal's directions and weights the slowest waves most.", "Cahill's model gives 0.84 W/(m K) at 300 K for the conductivity that its lattice would have as a glass, which is roughly the least that it could have.", "Slack's formula gives 8.3 W/(m K) at 300 K, for 3 atoms in the primitive cell and a Grüneisen parameter of 1.78, which is only guessed from Poisson's ratio, 0.30. No scattering of phonons was calculated."]}, "run_times": {"this_calculation": ["The learned potential PET-OMat, finite-difference Hessian to precondition DFT's relaxation, 2 runs (3 atoms): 9 s each on 4 vCPUs (AMD EPYC).", "VASP, rVV10 relaxation in a fixed cell for the elastic constants, 2 runs (3 atoms, 7×7×7 k-mesh, 2 steps): 54 to 56 s each on 16 vCPUs.", "Together these used 31 vCPU-minutes."]}}